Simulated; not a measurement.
{"formula": "GeTe", "space_group": "R3m", "property": "point defect", "of": {"defect": "interstitial O"}, "method": {"name": "HSE06 supercell at one k-point, with the atoms relaxed from where r²SCAN+rVV10 left them after a search in PBEsol, and corrected for its size, with r²SCAN+rVV10's changes of energy in a larger supercell of 100 atoms", "program": "VASP 6.6.1, with our DFT code for the band gap and the permittivities, our DFT code for the step to the valence-band top and the gap's change on relaxing, and pydefect 0.10.1 for the correction", "known_error": "This sort of defect wasn't checked systematically, but donors' levels deeper than 0.1 eV were 0.3 eV from measured ones on average, and anion vacancies' 0.5 eV; those tests had no larger supercell and no relaxation in the hybrid. This method failed a later check on impurities in Ge, which was that check's only host with a gap under 1 eV. It missed 9 of 19 measured levels, and we allowed at most a fifth. With each missed one put at a band edge, it was off by 31% of the gap on average, and a guess of mid-gap by 24%. That leaves out 11 more, which it hadn't settled or hadn't been run for. Any check of this hybrid's levels against measurement, here or in the notes, used r²SCAN's step from the supercell's highest filled level to the valence-band top. None was repeated with the hybrid's own step, which is used here. That step is calculated in our DFT code, and is taken to be the same in VASP."}, "notes": ["Charges from 0 to −2 were calculated, in a supercell of 50 atoms whose images lie 10.8 Å apart. There, at one mean-value k-point, away from Γ, VASP relaxed nine defect structures with PBEsol, and then, with r²SCAN+rVV10, the best at each charge that the defect held. A relaxation stops, often at its first step in the second functional, once it is predicted to gain under 4 meV more in the first or 8 meV in the second, and that gain is counted. One that runs out of steps may have up to 50 meV left. The size correction (after Kumagai and Oba) uses a static permittivity of 39 to 104 by axis.", "Only its likeliest places were calculated, so a lower one may have been missed. Only the nearest neighbours are listed, so longer bonds may be left out.", "The remaining notes are on the crystal's structure and ground state.", "A real form can lie above another if it is made at high pressure or temperature. DFT can also misrank two forms, as r²SCAN puts rutile above anatase, and hcp Co above bcc.", "Without spin–orbit coupling, a narrow gap in r²SCAN+rVV10 of a compound of Sb, Te, Hg or Tl can be too wide as well as too narrow."], "caution": "The crystal's structure or ground state is in some doubt; see the notes after the results.", "values": {"host_band_gap_eV": 0.73, "stable_charges": [0, -2], "further_charges_may_be_stable": true, "transition_levels": [{"charges": "0/-2", "above_valence_band_eV": 0.1, "below_conduction_band_eV": 0.62}]}, "structure": {"cell": {"a": 4.172, "c": 10.81}, "sites": [["Ge", "3a", 0, 0, 0], ["Te", "3a", 0, 0, 0.4677]], "relaxed_in": "r²SCAN+rVV10", "starting_structure": "a calculated one from the Materials Project"}, "ground_state": {"method": "r²SCAN+rVV10", "program": "our DFT code", "energy_above_hull_meV_per_atom": 24, "magnetic_order": "none"}, "notes_on_the_results": {"notes": ["VASP then relaxed the perfect cell and three of the defect's structures in HSE06, on the same lattice but without dispersion forces. The perfect cell's atoms moved by up to 0.01 Å, which gained 0.02 eV, and the defect's structures were given the same moves beforehand. The valence-band top is the perfect cell's highest level, moved by HSE06's own step from its k-point to the true top, and the gap of 0.7 eV is HSE06's by our DFT code. These values leave out spin–orbit coupling, which narrows the ground state's gap by 0.08 eV. The step from the perfect cell's highest filled level to the valence-band top is 0.48 eV, by two HSE06 runs in our DFT code: the relaxed perfect supercell at its one k-point, and the crystal's own cell on a k-mesh, with its atoms given that part of the supercell's moves which keeps the crystal's symmetry. Having only one k-point shifts that level, usually downwards through the exact exchange, and counting the step from it cancels that error.", "With r²SCAN+rVV10, VASP also relaxed the states that are stable or nearly so in a larger supercell, of 100 atoms whose images lie 14.0 Å apart, and corrected them likewise. That changed their energies by +0.11 eV at 0, +0.10 eV at −1 and −0.07 eV at −2. HSE06 wasn't run in that cell, and its energies at those charges are given the same changes.", "As the Fermi level rises through the gap, the defect's charge goes from 0 to −2. (0/−2) lies 0.10 eV above the valence-band top and 0.62 eV below the conduction-band bottom. It takes more than one electron at once, but there the charge −1 lies 0.10 eV higher by a hydrogen-like estimate, so near that a negative U isn't shown. No positive state was found to be stable in the gap.", "Counting from the valence-band top, the study from r²SCAN+rVV10's energies, in the same gap, has (0/−2) at 0.06 eV.", "At a charge of −2, it has 3 Ge at 1.96 Å. At a charge of 0, it has 1 Ge at 1.83 Å and 1 Te at 1.96 Å.", "The defect's own relaxation in HSE06 gained 0.02 eV at 0, 0.02 eV at −1 and 0.02 eV at −2.", "No run was made at a positive charge, since the search stops where PBEsol shows no level of the defect's own for more holes, so such a state isn't ruled out.", "The functionals r²SCAN+rVV10, HSE06 and DD-RSH-CAM agree that this defect can turn negative (an acceptor level), and that it is stable at a charge of 0 and −2. A level counts here however deep it is, and needn't dope the crystal. Further charges may be stable in each. The one level that can be compared is (0/−2): r²SCAN+rVV10, HSE06 and DD-RSH-CAM put it 8%, 14% and 2% of the way up their gaps, and differ by 12% of the gap. These results aren't independent: each hybrid starts from r²SCAN+rVV10's structures and spins and tries no other charge, and r²SCAN+rVV10 takes HSE06's band edges.", "The remaining notes are on the crystal's structure and ground state.", "The crystal lies 24 meV per atom above another structure of this formula, one from Alexandria in space group R-3m, whose strongest bonds, judged by their lengths, form layers."]}, "run_times": {"this_property": ["Our DFT code, r²SCAN single point, 2 runs (2 atoms): 4 s (9×9×9 k-mesh) and 7 s (196 k-points) on 4 vCPUs (Intel Xeon).", "Our DFT code, r²SCAN single point with band energies, 4 runs (2 atoms): from 4 s (432 k-points, bands at 45 k-points) to 12 s (432 k-points, bands at 249 k-points) on 4 vCPUs, summing to 24 s.", "Our DFT code, HSE06 single point with band energies (2 atoms, 7×7×7 k-mesh, bands at 8 k-points): 24 s on 16 vCPUs (AMD EPYC).", "Our DFT code, r²SCAN DFPT Γ-point phonons, permittivity and Born charges with their ground state (2 atoms, 9×9×9 k-mesh, 18×18×18 k-mesh for the density and further k-points of its own for the field's response): 2.0 min on 4 vCPUs (AMD EPYC).", "pydefect, finite-size charge corrections, 10 runs: 2 to 4 s each on 4 vCPUs (AMD EPYC), summing to 30 s.", "Our DFT code, HSE06 single point of the perfect supercell for the step to the valence-band top (50 atoms, 1 k-point): 43 s on 16 vCPUs (Intel Xeon).", "Our DFT code, HSE06 single point with band edges, on the relaxed atoms, for the step to the valence-band top (2 atoms, 448 k-points): 36 s on 16 vCPUs (Intel Xeon).", "Our DFT code, HSE06 single point with band edges for the step to the valence-band top (2 atoms, 448 k-points): 7 s on 16 vCPUs (Intel Xeon).", "Its runs, timed or not, include those on the perfect crystal, and the semilocal search for the defect's structures."]}}